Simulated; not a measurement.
{"formula": "LiSn2As2", "space_group": "R-3m", "property": "relaxed structure and ground state", "method": {"name": "LAK", "program": "VASP 6.6.1", "in_general": "The crystal is relaxed with density functional theory in VASP, a plane-wave PAW code, using LAK, a meta-GGA functional, with spin. DFT starts from a learned potential's guess (PET-MAD or PET-OMat) where that lies near the starting structure, and from the starting structure too where the guess goes far. A few collinear magnetic orders are tried wherever a moment survives, and the relaxation keeps the starting symmetry unless such an order lowers it. All this is at 0 K, for perfectly ordered crystals, without zero-point energy, spin–orbit coupling, a Hubbard U or long-range dispersion forces. VASP gives the energies, forces and stresses, and our own optimiser moves the atoms and the cell, with the stress corrected for the finite cutoff.", "caveats": ["The real crystal has Sn in place of some of this Li. This is the ideal LiSn₂As₂."]}, "caution": "Some of these results are doubtful; see the notes after them.", "structure": {"cell": {"a": 4.076, "c": 27.144}, "sites": [["Li", "3a", 0, 0, 0], ["Sn", "6c", 0, 0, 0.2173], ["As", "6c", 0, 0, 0.3987]], "relaxed_in": "LAK", "starting_structure": "a calculated one, made by putting other elements into a structure from the Materials Project or the Crystallography Open Database and relaxing it with the learned potential PET-OMat", "before_relaxation": {"space_group": "R-3m", "cell": {"a": 4.015, "c": 26.041}, "sites": [["Li", "3a", 0, 0, 0], ["Sn", "6c", 0, 0, 0.2144], ["As", "6c", 0, 0, 0.3977]]}}, "values": {"volume_Å3_per_atom": 26.04, "density_g_per_cm3": 5.03, "formation_energy_eV_per_atom": -0.195, "band_gap_eV": 0.0, "magnetic_order": "none"}, "notes_on_the_results": {"notes": ["Relaxed LiSn₂As₂: space group R-3m, 5 atoms in the primitive cell, 26.04 Å³ per atom, 5.03 g/cm³", "Neighbours: Li has 6 As at 2.95 Å [LiAs₆ octahedron]. Sn has 3 As at 2.73 Å [SnAs₃ trigonal pyramid]. As has 3 Sn at 2.73 Å and 3 Li at 2.95 Å. The shortest Sn–Sn distance is 3.62 Å and Li–Sn 3.93 Å.", "The strongest bonds, judged by their lengths, form layers, and the shortest contact between those is Sn–Sn at 3.62 Å.", "Formation energy: −0.195 eV per atom, from bcc Li (space group Im-3m), grey Sn (space group Fd-3m) and grey As (space group R-3m).", "Magnetism: no moments survive from a start with parallel spins. The first, coarse run had moments, which died in the relaxation.", "Band gap (LAK): none, so it is a metal. The density of states at the Fermi level, averaged over about 0.1 eV, is 0.30 per eV per atom.", "With the PAW file Sn_sv_GW, LAK's forces can be rough on this run's grid, so the atoms' positions and the cell may be slightly off."], "on_the_method": {"caveats": ["With the PAW file Sn_sv_GW, LAK's forces can be rough on this run's grid, so the atoms' positions and the cell may be slightly off."]}}, "run_times": {"this_calculation": ["The learned potential PET-MAD, first guess at the structure, which DFT may not use (5 atoms): 10 s on 4 vCPUs (Intel Xeon).", "VASP, LAK single point (5 atoms, 49 k-points, spin-polarised, light settings): 1.9 min on 4 vCPUs (AMD EPYC).", "The learned potential PET-OMat, finite-difference Hessian to precondition DFT's relaxation, 3 runs (5 atoms): 9 to 12 s each on 4 vCPUs (AMD EPYC), summing to 32 s.", "VASP, LAK relaxation, 3 runs (5 atoms): from 6.7 min (432 k-points, 4 steps) to 15 min (242 k-points, spin-polarised, 5 steps) on 16 vCPUs (AMD EPYC), summing to 33 min.", "VASP, LAK single point with band energies (5 atoms, 432 k-points, bands at 104 k-points): 3.8 min on 16 vCPUs (Intel Xeon).", "Together these used 9.8 vCPU-hours."]}}